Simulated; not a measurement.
{"material": "amorphous Zr₀.₆Al₀.₄O₁.₈ on InSb", "family": "amorphous insulators on silicon, germanium and other cubic channels", "design": {"channel": "InSb", "host": "Zr", "guest": "Al", "share": 0.4, "nitrogen": 0}, "what": "one cell of amorphous Zr₀.₆Al₀.₄O₁.₈", "formula": "Al16Zr24O72", "method": "Quenched from the melt with the learned potential PET-MAD, which also gave the vibrations, and relaxed with its cell in r²SCAN (our DFT code). The gap with vibrations is from one snapshot, so its difference from the gap at rest is noisy. A gap is at Γ. It passes over one filled level for every 20 anions, and up to as many empty ones that are spread over fewer than ten atoms. The optical permittivity is from r²SCAN in VASP.", "check_against_measurements": {"summary": "This method failed its check, against internal photoemission from one group on 12 channels and photoemission from seven groups on silicon. Between channels, a change in the insulator's conduction edge over the channel's valence edge was 0.68 eV off (root mean square), where 0.5 was allowed and predicting no change gives 0.70. A change of insulator was 0.69 eV off for electrons, against 0.64, and 0.87 for holes, against 0.92. Without silica, both were about twice as far off as predicting no change. Against internal photoemission, the conduction edges of insulators other than silica lay 0.5 eV too low on silicon, on average, and 0.5 eV too high on germanium. Barriers for holes were 0.7 eV too high on average, and Al₂O₃'s and HfO₂'s on silicon 0.9 to 2.3 eV too high. Nine of the alloy channels weren't compared, SiGe among them. The channel's gap, which the barrier for electrons subtracts, is unchecked, as are the density, the permittivity and the bonds.", "properties": {}}, "caveats": ["By our own rule, a cell is partly crystallised if its cations' strongest Bragg peak is over half a perfect crystal's. Glassy ones have 0.15 to 0.4 of it, and some lie between.", "The hybrid's gaps of these glasses can miss those of real films by about 2 eV either way. Silica's is 9.9 eV against a measured 8.9 (Afanas'ev and Stesmans, 2000)."], "quench_ps": 13.8, "partly_crystallised": false, "density_g_cm3": 4.543, "optical_permittivity_zz": 3.843, "gap_ev": {"r2scan": 4.315, "hse06": 5.435, "dielectric_dependent_pbe0": 6.303, "dielectric_dependent_pbe0_with_vibrations": 5.794}, "cations": {"Al": {"anions_around": 4.562, "median_bond_angstrom": 1.798}, "Zr": {"anions_around": 6.583, "median_bond_angstrom": 2.14}}, "largest_force_left_ev_angstrom": 0.028, "structure_from_learned_potential": {"lattice_angstrom": [[11.147, 0.0, 0.0], [0.0, 11.147, 0.0], [0.0, 0.0, 11.147]], "sites_fractional": [["O", 0.9752, 0.3841, 0.316], ["Al", 0.7271, 0.5913, 0.3719], ["Al", 0.6693, 0.2689, 0.1169], ["Al", 0.5277, 0.7682, 0.3746], ["Zr", 0.6841, 0.2265, 0.7887], ["O", 0.19, 0.6631, 0.645], ["O", 0.3541, 0.3396, 0.1313], ["O", 0.4207, 0.0454, 0.5561], ["Zr", 0.7719, 0.1018, 0.4705], ["O", 0.218, 0.2775, 0.3469], ["O", 0.9236, 0.5222, 0.6344], ["Zr", 0.7285, 0.8331, 0.0411], ["Al", 0.0919, 0.6647, 0.5], ["O", 0.1617, 0.0791, 0.5683], ["O", 0.6014, 0.5067, 0.3241], ["O", 0.5069, 0.2229, 0.7477], ["O", 0.5991, 0.3879, 0.5924], ["O", 0.4105, 0.0893, 0.2751], ["O", 0.7434, 0.3192, 0.248], ["Al", 0.8548, 0.4301, 0.225], ["Zr", 0.0865, 0.9771, 0.4539], ["Zr", 0.0184, 0.4976, 0.9686], ["Al", 0.9652, 0.2731, 0.7667], ["Al", 0.3954, 0.0043, 0.411], ["O", 0.9332, 0.6944, 0.4469], ["O", 0.2978, 0.3107, 0.6104], ["Zr", 0.4429, 0.3889, 0.7049], ["O", 0.5823, 0.9137, 0.1288], ["O", 0.9051, 0.1461, 0.8336], ["Al", 0.3442, 0.5578, 0.9097], ["O", 0.0496, 0.3656, 0.8595], ["Zr", 0.2356, 0.9605, 0.1802], ["O", 0.3461, 0.3943, 0.872], ["O", 0.7704, 0.4814, 0.4768], ["O", 0.3648, 0.934, 0.0461], ["O", 0.8616, 0.448, 0.0688], ["Zr", 0.8113, 0.8012, 0.5555], ["O", 0.146, 0.6927, 0.3528], ["Zr", 0.5328, 0.0145, 0.6829], ["O", 0.103, 0.359, 0.0871], ["Zr", 0.2507, 0.2947, 0.9825], ["O", 0.82, 0.2659, 0.4728], ["Zr", 0.745, 0.488, 0.6723], ["Zr", 0.51, 0.0363, 0.9856], ["O", 0.1893, 0.1678, 0.8115], ["O", 0.8242, 0.3272, 0.7141], ["O", 0.673, 0.7274, 0.4291], ["O", 0.6878, 0.8956, 0.6546], ["Zr", 0.7028, 0.501, 0.9798], ["Zr", 0.9805, 0.7151, 0.2594], ["O", 0.1183, 0.4959, 0.4856], ["O", 0.5278, 0.9241, 0.3672], ["O", 0.1001, 0.8283, 0.5496], ["O", 0.9928, 0.1103, 0.3402], ["O", 0.3594, 0.1498, 0.9785], ["Zr", 0.1567, 0.7467, 0.9821], ["O", 0.3144, 0.5325, 0.3048], ["O", 0.6593, 0.658, 0.0505], ["O", 0.4327, 0.572, 0.0429], ["O", 0.4482, 0.3352, 0.3432], ["O", 0.4753, 0.697, 0.2406], ["O", 0.8172, 0.9963, 0.037], ["O", 0.4269, 0.5712, 0.7704], ["O", 0.1938, 0.5506, 0.9622], ["O", 0.6121, 0.1593, 0.3929], ["O", 0.0367, 0.6551, 0.101], ["O", 0.0514, 0.8976, 0.2613], ["Al", 0.877, 0.6893, 0.8059], ["Zr", 0.9036, 0.0006, 0.207], ["Zr", 0.4528, 0.7593, 0.0596], ["O", 0.3869, 0.7354, 0.4468], ["O", 0.6855, 0.1233, 0.6298], ["O", 0.8457, 0.8182, 0.1845], ["O", 0.2092, 0.1428, 0.1625], ["O", 0.9505, 0.1596, 0.1124], ["O", 0.7448, 0.2473, 0.9783], ["Al", 0.3451, 0.2338, 0.2523], ["Zr", 0.3739, 0.6791, 0.6311], ["Zr", 0.2476, 0.0116, 0.8827], ["Zr", 0.9555, 0.3996, 0.5126], ["O", 0.7182, 0.6685, 0.695], ["O", 0.8362, 0.583, 0.2612], ["O", 0.5641, 0.8352, 0.921], ["O", 0.253, 0.9484, 0.3674], ["O", 0.0303, 0.6838, 0.8612], ["O", 0.3979, 0.5122, 0.5548], ["O", 0.5855, 0.1396, 0.1299], ["O", 0.7501, 0.0234, 0.2938], ["O", 0.594, 0.4027, 0.0882], ["O", 0.8871, 0.9531, 0.4945], ["Al", 0.1858, 0.2062, 0.6538], ["Al", 0.5864, 0.0421, 0.2632], ["Al", 0.6365, 0.7917, 0.773], ["Zr", 0.6322, 0.3408, 0.4149], ["O", 0.3272, 0.7274, 0.9232], ["O", 0.167, 0.8695, 0.807], ["O", 0.4919, 0.8028, 0.6879], ["O", 0.778, 0.7921, 0.8729], ["O", 0.9323, 0.7758, 0.686], ["O", 0.0432, 0.2783, 0.6269], ["Al", 0.8629, 0.1368, 0.9807], ["Al", 0.2996, 0.6917, 0.3069], ["O", 0.6343, 0.0616, 0.8578], ["O", 0.4088, 0.994, 0.8165], ["Al", 0.0919, 0.7788, 0.7065], ["Zr", 0.4618, 0.4846, 0.2025], ["Zr", 0.0688, 0.2484, 0.2301], ["Zr", 0.2806, 0.4192, 0.4487], ["O", 0.6324, 0.4245, 0.8217], ["O", 0.2716, 0.7673, 0.1631], ["O", 0.1343, 0.9308, 0.0288], ["O", 0.8436, 0.5441, 0.8624]]}, "structure_after_r2scan": {"lattice_angstrom": [[10.935, -0.038, -0.158], [-0.038, 11.422, -0.122], [-0.158, -0.122, 11.045]], "sites_fractional": [["O", 0.9743, 0.3831, 0.3175], ["Al", 0.7245, 0.5894, 0.3739], ["Al", 0.6712, 0.2687, 0.1094], ["Al", 0.5287, 0.7752, 0.3763], ["Zr", 0.677, 0.2239, 0.7844], ["O", 0.1909, 0.6641, 0.6408], ["O", 0.3524, 0.3337, 0.1292], ["O", 0.4268, 0.0478, 0.56], ["Zr", 0.7751, 0.1074, 0.4704], ["O", 0.2195, 0.279, 0.3484], ["O", 0.9272, 0.5197, 0.6434], ["Zr", 0.7286, 0.8355, 0.0387], ["Al", 0.0956, 0.6664, 0.4946], ["O", 0.1646, 0.0832, 0.5698], ["O", 0.5975, 0.504, 0.3217], ["O", 0.5001, 0.2372, 0.7648], ["O", 0.6024, 0.3754, 0.5958], ["O", 0.4128, 0.0876, 0.2736], ["O", 0.7419, 0.3197, 0.2471], ["Al", 0.8522, 0.4311, 0.2261], ["Zr", 0.0902, 0.9755, 0.4558], ["Zr", 0.0164, 0.4972, 0.9744], ["Al", 0.9719, 0.2714, 0.7714], ["Al", 0.4024, 0.0091, 0.4123], ["O", 0.934, 0.6926, 0.4458], ["O", 0.2992, 0.3179, 0.607], ["Zr", 0.4453, 0.3963, 0.7098], ["O", 0.5801, 0.9213, 0.1258], ["O", 0.9246, 0.1424, 0.836], ["Al", 0.3381, 0.5583, 0.912], ["O", 0.0619, 0.366, 0.8646], ["Zr", 0.2344, 0.9604, 0.1803], ["O", 0.3386, 0.3994, 0.8733], ["O", 0.7704, 0.4809, 0.4772], ["O", 0.3588, 0.9325, 0.0384], ["O", 0.8573, 0.445, 0.0693], ["Zr", 0.8159, 0.8065, 0.5498], ["O", 0.1472, 0.6928, 0.3473], ["Zr", 0.5364, 0.9953, 0.6859], ["O", 0.1019, 0.3558, 0.091], ["Zr", 0.2396, 0.2956, 0.9714], ["O", 0.8228, 0.2693, 0.4807], ["Zr", 0.7465, 0.481, 0.6768], ["Zr", 0.5034, 0.0384, 0.9839], ["O", 0.1894, 0.1744, 0.8082], ["O", 0.8248, 0.326, 0.7303], ["O", 0.6741, 0.7257, 0.4295], ["O", 0.6958, 0.8865, 0.6613], ["Zr", 0.6969, 0.5117, 0.9819], ["Zr", 0.975, 0.7176, 0.2566], ["O", 0.122, 0.5003, 0.4822], ["O", 0.5347, 0.9279, 0.3703], ["O", 0.1017, 0.8301, 0.5513], ["O", 0.9941, 0.1095, 0.3443], ["O", 0.3484, 0.1467, 0.9814], ["Zr", 0.1537, 0.7499, 0.9813], ["O", 0.3166, 0.5345, 0.3001], ["O", 0.6557, 0.666, 0.0556], ["O", 0.4373, 0.5728, 0.0423], ["O", 0.4475, 0.3331, 0.3419], ["O", 0.4732, 0.7076, 0.2402], ["O", 0.8217, 0.9914, 0.0309], ["O", 0.4209, 0.5731, 0.7737], ["O", 0.192, 0.5543, 0.9776], ["O", 0.6134, 0.1621, 0.3912], ["O", 0.0226, 0.6612, 0.094], ["O", 0.0521, 0.8972, 0.2648], ["Al", 0.8779, 0.6795, 0.7993], ["Zr", 0.9062, 0.0017, 0.2072], ["Zr", 0.4534, 0.7609, 0.0581], ["O", 0.3886, 0.736, 0.4474], ["O", 0.684, 0.1146, 0.6304], ["O", 0.8384, 0.8235, 0.1925], ["O", 0.2059, 0.1382, 0.1707], ["O", 0.947, 0.1573, 0.1144], ["O", 0.7451, 0.2358, 0.9725], ["Al", 0.3425, 0.2287, 0.2491], ["Zr", 0.3762, 0.6759, 0.6296], ["Zr", 0.2392, 0.0156, 0.8805], ["Zr", 0.9608, 0.4044, 0.5144], ["O", 0.7173, 0.6576, 0.6985], ["O", 0.8328, 0.5812, 0.261], ["O", 0.5661, 0.8333, 0.9166], ["O", 0.2578, 0.9498, 0.3696], ["O", 0.0366, 0.6779, 0.8515], ["O", 0.4074, 0.5143, 0.5531], ["O", 0.5834, 0.1436, 0.1267], ["O", 0.7518, 0.0298, 0.291], ["O", 0.597, 0.401, 0.0803], ["O", 0.8863, 0.9552, 0.492], ["Al", 0.1902, 0.2125, 0.65], ["Al", 0.5869, 0.0448, 0.2585], ["Al", 0.6428, 0.7826, 0.7739], ["Zr", 0.6326, 0.3403, 0.4132], ["O", 0.3245, 0.7228, 0.922], ["O", 0.164, 0.8668, 0.8125], ["O", 0.4947, 0.8008, 0.6865], ["O", 0.7851, 0.7819, 0.8762], ["O", 0.9309, 0.7717, 0.6847], ["O", 0.0448, 0.2832, 0.6283], ["Al", 0.8648, 0.1293, 0.9758], ["Al", 0.3033, 0.6914, 0.3012], ["O", 0.6269, 0.0603, 0.8524], ["O", 0.3999, 0.9939, 0.8118], ["Al", 0.0926, 0.7753, 0.7068], ["Zr", 0.4576, 0.4758, 0.1945], ["Zr", 0.0657, 0.2477, 0.2321], ["Zr", 0.2858, 0.4222, 0.4433], ["O", 0.6272, 0.4366, 0.8219], ["O", 0.2686, 0.7701, 0.1596], ["O", 0.1236, 0.9319, 0.0315], ["O", 0.846, 0.5431, 0.869]]}, "run_times": ["r²SCAN and HSE06 on the channel's crystal in our DFT code (8 atoms): 59 s on 16 vCPUs (AMD EPYC).", "melt, quench and vibrations of the glass with PET-MAD, 6 runs (112 atoms): 2,454 to 3,212 s each on 4 vCPUs (AMD EPYC).", "r²SCAN relaxation of the glass in our DFT code, 6 runs (112 atoms): 98 to 473 s each on 16 vCPUs (AMD EPYC, Intel Xeon).", "levels of the glass in our DFT code, once with HSE06 and twice with dielectric-dependent PBE0, 6 runs (112 atoms): 279 to 484 s each on 16 vCPUs (AMD EPYC, Intel Xeon).", "melt and quench of the insulator on the channel with PET-MAD, 10 runs (282 atoms): 693 to 4,387 s each on 16 vCPUs (AMD EPYC, Intel Xeon).", "r²SCAN relaxation of the stack in our DFT code, 10 runs (282 atoms): 493 to 1,653 s each on 16 vCPUs (AMD EPYC, Intel Xeon)."]}